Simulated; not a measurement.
{"formula": "SnF4", "space_group": "I4/mmm", "property": "point defect", "of": {"defect": "interstitial Cu"}, "method": {"name": "r²SCAN+rVV10 supercell at one k-point, searched from several starting structures in PBEsol, corrected for its size, and set against HSE06's band edges", "program": "VASP 6.6.1, with our DFT code for the band edges and the permittivity, and pydefect 0.10.1 for the correction", "known_error": "This sort of defect wasn't checked systematically, but donors' levels deeper than 0.1 eV were 0.4 eV from measured ones on average, and anion vacancies' 0.6 eV; formation energies were 0.5 eV off for Schottky and Frenkel pairs, nearly all in halides, and a like calculation of neutral oxygen vacancies was 0.8 eV off."}, "notes": ["Charges from +3 to −1 were calculated, in a supercell of 80 atoms whose images lie 11.2 Å apart. There, at one mean-value k-point, away from Γ, VASP relaxed 20 defect structures with PBEsol, and then, with r²SCAN+rVV10, the best at each charge that the defect held. A relaxation stops, often at its first step in the second functional, once it is predicted to gain under 4 meV more in the first or 8 meV in the second, and that gain is counted. One that runs out of steps may have up to 50 meV left. The size correction (after Kumagai and Oba) uses a static permittivity of 4.0 to 10.5 by axis.", "Each charge's spin was chosen at a k-point that splits degenerate levels, and in PBEsol unless another came close there, so a higher one may be the true one. Only its likeliest places were calculated, so a lower one may have been missed. Only the nearest neighbours are listed, so longer bonds may be left out.", "The remaining notes are on the crystal's structure and ground state.", "The gap of a halide in r²SCAN+rVV10 is typically 25 to 35% too narrow, by our tests."], "caution": "Some of these results are doubtful; see the notes after them.", "structure": {"cell": {"a": 4.062, "c": 7.67}, "sites": [["Sn", "2a", 0, 0, 0], ["F", "4c", 0, 0.5, 0], ["F", "4e", 0, 0, 0.2462]], "relaxed_in": "r²SCAN+rVV10", "starting_structure": "a measured one from the Crystallography Open Database"}, "values": {"stable_charges": null, "transition_levels": null, "formation_energy_with_fermi_level_at_valence_band_top_eV": null, "formation_energy_with_fermi_level_in_mid_gap_eV": null}, "ground_state": {"method": "r²SCAN+rVV10", "program": "our DFT code", "energy_above_hull_meV_per_atom": 0, "magnetic_order": "none"}, "notes_on_the_results": {"notes": ["The band edges are HSE06's, by our DFT code, 5.7 eV apart. Aligned by the mean electrostatic potential, HSE06's valence-band top lies 1.13 eV below r²SCAN+rVV10's, and its conduction-band bottom 0.36 eV above r²SCAN+rVV10's, whose gap is 4.18 eV with the supercell's settings. These values leave out spin–orbit coupling, which hardly changes the ground state's gap. Unless it is said below, a deep level stays put while those edges move, so its depth changes by that edge's shift.", "The defect's levels aren't settled, since at a charge of +3 and +1 a run didn't finish or didn't settle, and at a charge of −1 the whole cell rearranged. Started from the same rearrangement, the perfect supercell gains nothing that matters in PBEsol, so the rearrangement is the defect's own, and reaches too far for this cell.", "The study goes on without counting those runs of the defect, so none of the numbers below is settled. As the Fermi level rises through the gap, the defect's charge goes from +3 to +2, then +1, then 0. (+3/+2) lies 0.03 eV above the valence-band top and 5.64 eV below the conduction-band bottom. (+2/+1) lies 4.27 eV above the valence-band top and 1.40 eV below the conduction-band bottom. (+1/0) isn't settled: at a charge of 0, its electron might trap itself in so polar a crystal, and no distortion that would trap it was calculated. It isn't known whether the defect can turn negative.", "At a charge of +1, it has 6 F at 1.99 to 2.25 Å. At a charge of +2, with one unpaired electron and 79% of the atoms' spin on one Cu, it has 6 F at 1.90 to 2.20 Å. At a charge of +3, it has 6 F at 1.82 to 2.17 Å.", "Formation energy, not settled: −0.98 eV with the Fermi level in mid-gap (−6.68 eV at the valence-band top and 3.16 eV or less at the conduction-band bottom), under the conditions of growth that favour the defect most, with a chemical potential, counted from the element at 0 K, of −0.35 eV for Cu, in equilibrium with solid SnF₃ (structure by analogy) and solid CuSnF₆ from the Materials Project. Where the energy is below zero, the defect would form until it had moved the Fermi level.", "At a charge of +1 the defect can capture a hole from the valence-band top, which frees 4.27 eV. Its luminescence isn't settled, since its levels aren't, so these numbers are only for information. The atoms then move, by 1.6 amu^½ Å in mass-weighted distance, and give 1.07 eV to phonons, so the emission peaks at 3.20 eV. Of that relaxation, 0.51 eV is the correction for the cell's size, mostly for the ions' polarisation beyond it. The motion and its forces are only those within the cell. By the forces that set off that motion, the phonons' mean energy is 59 meV, and so the Huang–Rhys factor is 18. That makes the band 0.59 eV wide at half its height in the cold, and 0.66 eV at 300 K. The two states' parabolas cross 2.4 eV up, which is the classical barrier to capture without light. Any error in HSE06's gap passes into these energies.", "At a charge of +3, +1 and −1 at least one starting structure didn't settle, or rearranged the whole cell, and is left out. Where Cu has a partly filled d or f shell, its levels are less sure, since r²SCAN misplaces such a shell. That near the valence-band top, and at so high a charge, (+3/+2) may not lie in the gap at all, given the error of the correction for the cell's size.", "These further numbers aren't settled. Another state at a charge of −1 isn't counted, since the whole cell rearranged. A state at a charge of 0 isn't counted, since some of the charge is in a band. If they are counted, then by r²SCAN+rVV10's own states, at +3, +2, +1, 0 and −1, (+1/−1) lies 0.55 eV below the conduction-band bottom, and the metastable (+1/0) lies 0.18 eV below the conduction-band bottom. A carrier in a wide orbital is counted from its band edge there, and moves with it from r²SCAN to HSE06. The energy of so spread an electron depends on the cell. At its one k-point, the perfect crystal's lowest empty level lies 0.35 eV above the conduction-band bottom.", "The remaining notes are on the crystal's structure and ground state.", "Learned potentials relaxed some other structures of this formula and put them higher, and DFT didn't calculate them, so one may still be lower."]}, "run_times": {"this_property": ["Our DFT code, r²SCAN single point, 2 runs (5 atoms): 4 s (128 k-points) and 6 s (600 k-points) on 4 vCPUs (AMD EPYC).", "Our DFT code, r²SCAN single point with band energies, 3 runs (5 atoms): from 4 s (7×7×7 k-mesh, bands at 4 k-points) to 7 s (128 k-points, bands at 90 k-points) on 4 vCPUs (AMD EPYC), summing to 16 s.", "Our DFT code, HSE06 single point with band energies (5 atoms, 75 k-points, bands at 1 k-point): 8 s on 16 vCPUs (AMD EPYC).", "Our DFT code, r²SCAN DFPT Γ-point phonons, permittivity and Born charges with their ground state (5 atoms, 128 k-points, further k-points of its own for the field's response): 15 s on 4 vCPUs (AMD EPYC).", "pydefect, finite-size charge corrections, 23 runs: 2 to 4 s each on 4 vCPUs (AMD EPYC), summing to 61 s.", "Its runs, timed or not, include those on the perfect crystal, and any on an element, but not those behind its hull of competing phases."]}}